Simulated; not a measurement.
{"title": "Infrared bands before and after a step. Later ligand exchange, on hydroxylated monoclinic ZrO₂(-111), with 4.5 bridging OH per nm²: first HfCl₄ binds at O–H and loses Cl as HCl; and in this step the grafted group loses Cl as HCl to another O–H", "sort": "later ligand exchange", "process": "Steps of this sort occur in a precursor's half-cycle of atomic layer deposition. These molecules and this surface are one of many combinations that were calculated for comparison, and need not be a working process.", "equation": "O–H* + O–HfCl₃* → (O)₂HfCl₂* + HCl", "notation": "A star marks what is bound to the surface. The atoms before a grafted atom count the surface's hydrogens that its ligands have taken, and it may be bonded to more.", "surface": "hydroxylated monoclinic ZrO₂(-111), with 4.5 bridging OH per nm², carrying the product of O–H* + HfCl₄ → O–HfCl₃* + HCl. Its Hf atom is bonded to two O and one OH of the face's own", "molecules": ["HfCl₄, hafnium tetrachloride", "HCl, hydrogen chloride"], "series": [{"series": "on several surfaces: first HfCl₄ binds at X–H and loses Cl as HCl; and in this step the grafted group loses Cl as HCl to another X–H", "what_changes": "the surface", "here": "hydroxylated monoclinic ZrO₂(-111), with 4.5 bridging OH per nm²"}, {"series": "on hydroxylated monoclinic ZrO₂(-111), with 4.5 bridging OH per nm²: first MCl₄ binds at O–H and loses Cl as HCl; and in this step the grafted group loses Cl as HCl to another O–H", "what_changes": "the central atom M", "here": "Hf"}, {"series": "on hydroxylated monoclinic ZrO₂(-111), with 4.5 bridging OH per nm²: first HfL₄ binds at O–H and loses L as HL; and in this step the grafted group loses L as HL to another O–H", "what_changes": "the ligand L", "here": "Cl"}, {"series": "on hydroxylated monoclinic ZrO₂(-111), with 4.5 bridging OH per nm²: HfCl₄ loses one Cl after another, the first as it arrives from the gas", "what_changes": "the number of ligands already lost", "here": 1}], "method": {"structures": "The slab was cut from the bulk crystal, with 3 trilayers, of which the lowest is held. Water was split on it, at places that were sought with the learned potential PET-MAD and ranked in r²SCAN+rVV10. Its back has the same ending, which is held too. The cell has r²SCAN+rVV10's own lattice constants. Every OH bridges two Zr, whereas half of those on the like face of HfO₂ are terminal, so the two differ in their sites as well as their cation. A learned potential (or in a few steps a rule) proposed the step's product, and r²SCAN+rVV10 in our DFT code relaxed it and the surface before the step. Lower forms may exist. The periodic cell is 11.97 by 12.18 Å at 114°, with about 10 Å of vacuum along z. For this record each method relaxed all but the 45 held atoms again, in that same cell, by our quasi-Newton optimiser on VASP's forces, to 0.015 eV/Å unless a doubt says otherwise.", "dft": "Plane-wave PAW DFT in VASP 6.6.1, with a cutoff of 520 eV, the Γ point alone, Gaussian smearing of 0.01 eV, a dipole correction, and no spin unless a note says so. A value is r²SCAN+rVV10's unless it names another method.", "vibrations": "Each method's force constants are from central differences of its forces, at ±0.03 Å, or ±0.015 Å for an H on C, N, O, F or another H. Only the atoms whose positions are listed move: the added and the reacting groups, some other groups whose bond to H the step stretches, shortens or turns, and some of the atoms that hold them. The others are held in place, and atoms that a translation of the slab relates share their constants.", "bands": "A band gathers nearby modes with one assignment, and gives their summed intensity and their mean wavenumber, weighted by the intensities of r²SCAN+rVV10's modes. Another method's modes, and those with every moving H replaced by D, are matched by overlap, and left out where that is poor. Modes under 300 cm⁻¹ aren't given, nor the slab's own, nor most that are dark because like groups move out of phase. A band's coupling is the kinetic energy that the held neighbours would have as free masses, as a share of its own. It's stated from 4%, where the band is less sure, and the band is left out from 8%, or from 30% for a ligand's own motion. Some that are given still lie among the slab's own phonons, and would mix with them.", "assignments": "Our code makes the assignments, by each bond's share of the potential energy and the bends' kinetic energies. Shares are rough for bends, and for bonds in a ring or a bridge, so a name with a share under half is unsure too. “On” lists a group's bonded neighbours, and a dash says nothing of a bond's order. Symmetric and antisymmetric compare a bridge's bonds to like atoms, and otherwise the like bonds of the atom that is named first. A skeletal bend changes the directions of the named atom's bonds to heavy atoms. Its share is scaled down above 1100 cm⁻¹, where such motion is mostly recoil. A group is called hydrogen-bonded if its H points towards a C, N, O or F within 2.2 Å, and weakly so within 2.6 Å. Those limits are 2.3 and 2.9 Å for a heavier chalcogen or halogen, and 1.8 and 2.05 Å for a hydride. A force constant is the Cartesian one between the bond's two atoms, along the bond, and not a valence one.", "intensities": "An intensity is the usual double-harmonic one, per mole of cells, for only the named directions of the field. The normal one is from the slope of the whole cell's dipole, so it includes the slab's screening, and is that for a field in the vacuum. That slope is found from the forces in fields of ±0.1 V/Å in PBEsol, and otherwise from the displacements. The in-plane one sums both directions, from PBEsol's Born charges by perturbation theory, with no dipole correction. These are rough on so few k-points, and what their sum misses zero by is taken off the slab's own heavy atoms. ", "anharmonicity": "“With anharmonicity” is an estimate for stretches of H, which takes each bond as a Morse oscillator whose exponent is from DFT's forces at ±0.06 Å, with one exponent for all of a carbon's H. It's rough for hydrogen-bonded groups."}, "known_errors": ["Against 27 measured bands of groups on oxides and nitrides, mostly as powders or films, r²SCAN+rVV10's wavenumbers (with anharmonicity for stretches of H, and otherwise harmonic) are a median 1.5% off, or 27 cm⁻¹, with 11 too high. 25 are within 6%, and the worst is 9% off. Of 24 differences of 20 cm⁻¹ or more between like bands, 19 have the right sign, and their median error is 60%. 2 more measured bands couldn't be matched with a calculated one. 1 hadn't finished, and couldn't turn the verdict. That missed our marks, which were a median of 2.5%, nine in ten within 6%, four signs in five, and differences to 50%.", "Intensities weren't checked on surfaces. In 21 measured bands of 8 small gases, r²SCAN+rVV10's are a median 18% off, and lie between 0.7 and 1.6 times the measured ones, which are themselves unsure by 10 to 20%.", "On 10 structures, letting one more shell of atoms move moved the bands above 1200 cm⁻¹ by a median of under 0.1% (at most 0.9%), and moved or split the lower ones by a median 0.7% (at most 7.4%). The former's intensities of over 10 km/mol changed by a median of under 1% (at most 87%).", "On 10 structures, a cutoff of 800 eV with finer grids (or on a metal a finer k-mesh and semicore shells) moved the bands above 1200 cm⁻¹ by a median 0.4% (at most 0.9%), and moved or split the lower ones by a median 0.2% (at most 2.1%). The former's intensities of over 10 km/mol changed by a median 3% (at most 25%).", "Wavenumbers are unscaled, and are for this one structure at rest, with its periodic images moving in phase. Overtones, Fermi resonances, line widths, temperature, other conformers and sites, and coupling to groups that are held are all left out."], "before_the_step": {"moving_atoms": "HfZr₄H₂O₄Cl₃", "modes_given": "10 of 42", "bands": [{"assignment": "O–H stretch of OH on Hf and two Zr", "at": "O115", "modes": 1, "harmonic_per_cm": {"r²SCAN+rVV10": 3721, "rev-vdW-DF2": 3596, "PBEsol": 3617}, "with_anharmonicity_per_cm": 3534, "harmonic_with_D_per_cm": 2707, "bond_Å": {"r²SCAN+rVV10": 0.967, "rev-vdW-DF2": 0.978, "PBEsol": 0.978}, "force_constant_eV_per_Å2": 47.0}, {"assignment": "O–H stretch of hydrogen-bonded OH on two Zr", "at": "O118", "modes": 1, "harmonic_per_cm": {"r²SCAN+rVV10": 3635, "rev-vdW-DF2": 3488, "PBEsol": 3439}, "with_anharmonicity_per_cm": 3422, "harmonic_with_D_per_cm": 2646, "bond_Å": {"r²SCAN+rVV10": 0.969, "rev-vdW-DF2": 0.981, "PBEsol": 0.985}, "force_constant_eV_per_Å2": 45.0, "hydrogen_bond": "2.19 Å from H to Cl"}, {"assignment": "bend of OH on Hf and two Zr", "at": "O115", "modes": 1, "harmonic_per_cm": {"r²SCAN+rVV10": 884, "rev-vdW-DF2": 857, "PBEsol": 838}, "harmonic_with_D_per_cm": 652}, {"assignment": "bend of OH on two Zr", "at": "O118", "modes": 1, "harmonic_per_cm": {"r²SCAN+rVV10": 797, "rev-vdW-DF2": 792, "PBEsol": 808}, "harmonic_with_D_per_cm": 598, "normal_intensity_km_per_mol": {"r²SCAN+rVV10": 0.2, "rev-vdW-DF2": 0.2, "PBEsol": 0.3}}, {"assignment": "Hf–O stretch of O on Hf and Zr", "at": "O119", "modes": 1, "harmonic_per_cm": {"r²SCAN+rVV10": 737, "rev-vdW-DF2": 720, "PBEsol": 722}, "harmonic_with_D_per_cm": 740, "bond_Å": {"r²SCAN+rVV10": 1.894, "rev-vdW-DF2": 1.903, "PBEsol": 1.896}, "force_constant_eV_per_Å2": 22.6}, {"assignment": "bend of OH on two Zr", "at": "O118", "modes": 1, "harmonic_per_cm": {"r²SCAN+rVV10": 713, "rev-vdW-DF2": 709, "PBEsol": 744}, "harmonic_with_D_per_cm": 523}, {"assignment": "bend of OH on Hf and two Zr", "at": "O115", "modes": 1, "harmonic_per_cm": {"r²SCAN+rVV10": 651, "rev-vdW-DF2": 638, "PBEsol": 619}, "harmonic_with_D_per_cm": 495}, {"assignment": "Zr–O stretch of O on Hf and Zr", "at": "O119", "share_percent": 58, "mixed_with": "antisymmetric Zr–O stretch of O on Hf and three Zr (37%)", "coupling_percent": 7, "modes": 1, "harmonic_per_cm": {"r²SCAN+rVV10": 591, "rev-vdW-DF2": 577, "PBEsol": 577}, "harmonic_with_D_per_cm": 591, "bond_Å": {"r²SCAN+rVV10": 2.011, "rev-vdW-DF2": 2.018, "PBEsol": 2.004}, "force_constant_eV_per_Å2": 10.9}, {"assignment": "Hf–O stretch of O on Hf and three Zr", "at": "O110", "share_percent": 41, "mixed_with": "Zr–O stretch of O on Hf and three Zr (21%); Zr–O stretch of O on Hf and Zr (19%)", "coupling_percent": 6, "modes": 1, "harmonic_per_cm": {"r²SCAN+rVV10": 530, "rev-vdW-DF2": 514, "PBEsol": 521}, "harmonic_with_D_per_cm": 533, "bond_Å": {"r²SCAN+rVV10": 2.097, "rev-vdW-DF2": 2.111, "PBEsol": 2.092}, "force_constant_eV_per_Å2": 6.2}, {"assignment": "Hf–Cl stretch of Cl on Hf", "at": "Cl128", "share_percent": 60, "coupling_percent": 13, "modes": 1, "harmonic_per_cm": {"r²SCAN+rVV10": 343, "rev-vdW-DF2": 335, "PBEsol": 336}, "harmonic_with_D_per_cm": 341, "bond_Å": {"r²SCAN+rVV10": 2.385, "rev-vdW-DF2": 2.39, "PBEsol": 2.38}, "force_constant_eV_per_Å2": 10.6}], "strongest_left_out_for_their_coupling": ["symmetric Zr–O stretch of OH on Hf and two Zr", "Zr–O stretch of OH on Hf and two Zr", "antisymmetric Zr–O stretch of O on Hf and three Zr", "skeletal bend at Zr on Cl and six O", "symmetric Zr–O stretch of OH on two Zr"]}, "after_the_step": {"moving_atoms": "HfZr₄HO₄Cl₂", "modes_given": "9 of 36", "bands": [{"assignment": "O–H stretch of OH on Hf and two Zr", "at": "O115", "modes": 1, "harmonic_per_cm": {"r²SCAN+rVV10": 3724, "rev-vdW-DF2": 3601, "PBEsol": 3617}, "with_anharmonicity_per_cm": 3537, "harmonic_with_D_per_cm": 2709, "bond_Å": {"r²SCAN+rVV10": 0.967, "rev-vdW-DF2": 0.977, "PBEsol": 0.978}, "force_constant_eV_per_Å2": 47.2}, {"assignment": "bend of OH on Hf and two Zr", "at": "O115", "modes": 1, "harmonic_per_cm": {"r²SCAN+rVV10": 882, "rev-vdW-DF2": 858, "PBEsol": 837}, "harmonic_with_D_per_cm": 650}, {"assignment": "Zr–O stretch of O on Hf and Zr", "at": "O118 O119", "share_percent": 54, "mixed_with": "symmetric Hf–O stretch of O on Hf and Zr (40%)", "modes": 1, "harmonic_per_cm": {"r²SCAN+rVV10": 729, "rev-vdW-DF2": 710, "PBEsol": 718}, "harmonic_with_D_per_cm": 740, "bond_Å": {"r²SCAN+rVV10": 1.941, "rev-vdW-DF2": 1.949, "PBEsol": 1.936}, "force_constant_eV_per_Å2": 16.2}, {"assignment": "Zr–O stretch of O on Hf and Zr", "at": "O118 O119", "share_percent": 59, "mixed_with": "antisymmetric Zr–O stretch of O on Hf and three Zr (40%)", "coupling_percent": 6, "modes": 1, "harmonic_per_cm": {"r²SCAN+rVV10": 655, "rev-vdW-DF2": 640, "PBEsol": 644}, "harmonic_with_D_per_cm": 659, "bond_Å": {"r²SCAN+rVV10": 1.944, "rev-vdW-DF2": 1.953, "PBEsol": 1.938}, "force_constant_eV_per_Å2": 16.1}, {"assignment": "symmetric Hf–O stretch of O on Hf and Zr", "at": "O118", "share_percent": 42, "mixed_with": "Zr–O stretch of O on Hf and Zr (34%); antisymmetric Zr–O stretch of O on Hf and three Zr (16%)", "modes": 1, "harmonic_per_cm": {"r²SCAN+rVV10": 612, "rev-vdW-DF2": 597, "PBEsol": 601}, "harmonic_with_D_per_cm": 610, "bond_Å": {"r²SCAN+rVV10": 1.989, "rev-vdW-DF2": 1.998, "PBEsol": 1.993}, "force_constant_eV_per_Å2": 12.0}, {"assignment": "bend of OH on Hf and two Zr", "at": "O115", "modes": 1, "harmonic_per_cm": {"r²SCAN+rVV10": 590, "rev-vdW-DF2": 586, "PBEsol": 578}, "harmonic_with_D_per_cm": 476}, {"assignment": "antisymmetric Hf–O stretch of O on Hf and Zr", "at": "O118 O119", "share_percent": 44, "mixed_with": "Zr–O stretch of O on Hf and Zr (25%); antisymmetric Zr–O stretch of O on Hf and three Zr (22%)", "coupling_percent": 6, "modes": 2, "harmonic_per_cm": {"r²SCAN+rVV10": 554, "rev-vdW-DF2": 540, "PBEsol": 544}, "range_per_cm": [525, 559], "by_field_per_cm": {"normal": 536, "in_plane": 554}, "harmonic_with_D_per_cm": 553, "bond_Å": {"r²SCAN+rVV10": 1.984, "rev-vdW-DF2": 1.994, "PBEsol": 1.986}, "force_constant_eV_per_Å2": 12.5}, {"assignment": "Hf–Cl stretch of Cl on Hf", "at": "Cl128", "share_percent": 52, "mixed_with": "Hf–O stretch of O on Hf and three Zr (29%)", "coupling_percent": 16, "modes": 1, "harmonic_per_cm": {"r²SCAN+rVV10": 352, "rev-vdW-DF2": 340, "PBEsol": 346}, "harmonic_with_D_per_cm": 352, "bond_Å": {"r²SCAN+rVV10": 2.363, "rev-vdW-DF2": 2.368, "PBEsol": 2.356}, "force_constant_eV_per_Å2": 12.1}], "strongest_left_out_for_their_coupling": ["antisymmetric Zr–O stretch of O on Hf and three Zr", "skeletal bend at Zr on seven O", "Hf–O stretch of O on Hf and three Zr"]}, "difference_spectrum": {"about": "r²SCAN+rVV10's harmonic spectrum of the moving groups alone, after the step less before, for a field along the normal, with Gaussian lines 20 cm⁻¹ wide at half height. These are its largest peaks above 950 cm⁻¹ that come from the bands given, each as the km/mol of one line of the same height. A band that only shifts makes a loss beside a gain, though one of the two can be too low or too weak to be listed. Gases aren't included. Nor are any groups that were held, whose intensities can change by as much or more, as an adsorbate screens or turns them.", "peaks": [{"per_cm": 3716, "mostly": "O–H stretch of OH on Hf and two Zr"}, {"per_cm": 3635, "mostly": "O–H stretch of hydrogen-bonded OH on two Zr"}], "held_groups": "By PBEsol's forces in fields of ±0.1 V/Å, and with each bond as a local mode, the held bonds' stretches' summed normal intensity goes from 38 to 35 km/mol for 3 O–H."}, "run_times": ["r²SCAN+rVV10 relaxation in VASP, after a rough warm-up in PBEsol, 2 runs (127 to 129 atoms): 1,876 to 2,056 s each on 32 vCPUs (AMD EPYC, Intel Xeon).", "r²SCAN+rVV10 force constants and dipole derivatives by finite differences in VASP, after a rough warm-up in PBEsol, 12 runs (127 to 129 atoms): 2,060 to 20,145 s each on 32 vCPUs (AMD EPYC, Intel Xeon).", "rev-vdW-DF2 relaxation in VASP, after a rough warm-up in PBEsol, 2 runs (127 to 129 atoms): 2,122 to 2,407 s each on 16 vCPUs (AMD EPYC).", "rev-vdW-DF2 force constants and dipole derivatives by finite differences in VASP, after a rough warm-up in PBEsol, 11 runs (127 to 129 atoms): 2,721 to 15,599 s each on 16 vCPUs (AMD EPYC, Intel Xeon).", "PBEsol relaxation in VASP, after a rough warm-up in PBEsol, 2 runs (127 to 129 atoms): 1,406 to 1,437 s each on 16 vCPUs (AMD EPYC).", "PBEsol force constants and dipole derivatives by finite differences in VASP, after a rough warm-up in PBEsol, 11 runs (127 to 129 atoms): 1,336 to 11,301 s each on 16 vCPUs (AMD EPYC, Intel Xeon).", "PBEsol Born charges by perturbation theory in VASP, after a rough warm-up in PBEsol, 2 runs (127 to 129 atoms): 21,563 to 22,906 s each on 16 vCPUs (AMD EPYC).", "PBEsol forces in two fields along the normal in VASP, after a rough warm-up in PBEsol, 2 runs (127 to 129 atoms): 829 to 1,026 s each on 16 vCPUs (AMD EPYC)."]}